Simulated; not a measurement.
{"material": "amorphous Si₆₁Li₂₅B₁₄ oxide", "nominal_atomic_percent": {"B": 5.48, "Li": 9.78, "O": 60.86, "Si": 23.87}, "how_its_cells_were_made": "The learned potential PET-MAD-S 1.6 cooled 6 melts of about 100 atoms (starting temperature 4100 to 4500 K) at 110 to 120 K/ps, with its pressure corrected to DFT's, to 45% of their starting temperature, and then to 300 K in a few ps. VASP, in r²SCAN+rVV10 without spin, then relaxed each glass's atoms and volume at 0 K. Springs kept the hot anions from pairing. So fast a quench leaves more disorder than a real glass has, and the composition may really crystallise or unmix.", "cell": "Number 1 of 6. One cell's values scatter about the glass's.", "atoms_in_the_cell": {"B": 6, "Li": 10, "O": 62, "Si": 24}, "structure": {"method": "A learned potential's quench, last relaxed in r²SCAN+rVV10 by our DFT code.", "cubic_cell_side_angstrom": 10.857, "positions_angstrom": {"B": [[2.78, 8.57, 4.16], [6.16, 2.98, 7.96], [2.41, 7.18, 2.05], [8.38, 4.93, 10.03], [1.72, 5.04, 0.97], [3.22, 1.48, 9.65]], "Li": [[0.08, 8.73, 7.05], [1.52, 5.85, 3.89], [10.24, 4.37, 5.18], [7.3, 3.53, 1.25], [10.64, 3.62, 10.07], [3.39, 5.28, 6.33], [3.01, 5.04, 9.54], [8.87, 2.01, 0.21], [4.28, 4.83, 1.24], [6.19, 9.1, 5.3]], "O": [[10.0, 2.85, 3.83], [6.01, 6.07, 2.59], [4.32, 0.9, 10.25], [2.6, 7.43, 3.51], [3.34, 2.59, 6.0], [10.34, 8.6, 3.73], [0.96, 1.65, 6.84], [2.25, 8.01, 9.69], [10.68, 7.66, 10.64], [4.36, 2.76, 3.57], [1.52, 6.02, 1.91], [5.27, 8.7, 2.58], [7.29, 5.71, 9.81], [5.67, 2.83, 9.21], [9.33, 7.99, 6.0], [3.73, 6.76, 1.56], [8.41, 3.82, 6.27], [6.03, 4.22, 7.37], [7.01, 1.02, 10.51], [2.9, 0.01, 6.23], [5.5, 7.23, 8.7], [9.25, 1.31, 6.59], [0.62, 2.28, 1.63], [7.86, 4.27, 3.12], [9.0, 10.21, 10.26], [1.7, 2.35, 4.02], [6.47, 5.31, 5.05], [6.82, 1.98, 7.27], [3.12, 1.39, 1.79], [5.96, 7.38, 0.37], [8.23, 1.99, 1.98], [10.64, 6.07, 4.68], [10.85, 0.39, 3.31], [3.18, 1.47, 8.31], [2.87, 6.01, 7.91], [7.19, 9.83, 1.27], [8.42, 3.78, 10.66], [9.6, 5.43, 9.5], [1.93, 9.63, 4.05], [7.84, 6.16, 7.09], [10.61, 10.47, 8.17], [6.5, 9.58, 9.5], [1.29, 4.92, 10.58], [8.25, 6.85, 3.83], [0.03, 10.26, 5.71], [3.81, 8.68, 5.14], [8.96, 7.89, 8.63], [0.4, 7.0, 8.14], [7.15, 9.84, 4.03], [1.88, 8.37, 1.4], [10.33, 1.62, 9.93], [4.62, 9.43, 7.56], [2.59, 3.95, 1.45], [5.39, 2.6, 1.07], [7.61, 2.04, 4.62], [2.13, 8.51, 7.14], [5.44, 0.45, 2.6], [6.98, 8.65, 7.07], [2.8, 4.72, 4.66], [2.25, 2.15, 10.33], [4.69, 5.2, 10.33], [0.77, 10.1, 10.54]], "Si": [[8.0, 2.2, 6.17], [7.16, 4.89, 6.44], [2.13, 2.44, 1.06], [7.44, 10.3, 10.62], [5.63, 1.83, 10.46], [2.58, 1.46, 6.84], [5.88, 8.73, 8.31], [5.22, 7.31, 1.79], [4.61, 1.76, 2.32], [8.4, 2.7, 3.35], [9.68, 7.31, 4.5], [0.34, 9.91, 4.14], [10.12, 6.94, 9.31], [0.37, 1.95, 3.2], [8.29, 7.68, 7.19], [6.37, 9.95, 2.68], [3.37, 9.38, 6.55], [10.4, 0.05, 9.79], [2.02, 7.28, 8.26], [10.63, 0.54, 6.84], [3.05, 3.19, 4.49], [7.18, 5.66, 3.62], [5.79, 6.28, 10.02], [1.19, 8.54, 10.83]]}}, "density": {"method": "The volume that VASP's r²SCAN+rVV10 gave after the learned potential's quench.", "known_error": "It was 4% from the measured density (root mean square) in 45 oxide glasses and dense films.", "g_per_cm3": 2.34}, "thermal_conductivity": {"method": "Calculated by the harmonic theory of Allen and Feldman, in r²SCAN+rVV10 without spin, by our plane-wave PAW DFT code. That relaxed the cell's atoms again at its volume, to 0.003 eV/Å, and found its force constants by perturbation theory, at 500 eV and Γ. They were interpolated to 4×4×4 wavevectors, with the long-ranged forces of the Born charges. A mode's diffusivity sums its couplings to the others by the heat flux, and we gave that sum's delta function a Gaussian's standard deviation of 1.5 meV, which is four spacings of the lower half of the modes. The modes have Bose–Einstein statistics, and the structure is frozen at every temperature. Anharmonicity, the long free paths of sound waves, any electrons' heat and a film's interfaces are left out.", "known_error": "It usually reads low, and it failed its check on films. For about 55 bulk oxide glasses at room temperature, it gave a median 0.8 of the measured value, and 0.65 to 1.1 for eight in ten. About a quarter of those were measured as diffusivities, which we multiplied by our own heat capacities. For 19 oxide and nitride films the median was 0.8 too, but that range was 0.5 to 1.6, and it predicted the changes between one laboratory's films no better than assuming none. In–Zn and In–Ga–Zn oxides read 0.45 to 0.75, and no oxide of Hf or Zr could be checked. Other temperatures are nearly unchecked, and the cold values can be much lower still, as Si₃N₄'s was at 100 K.", "at_300_k_w_per_m_k": 0.921, "along_x_y_and_z_at_300_k_w_per_m_k": [0.897, 0.858, 1.01], "by_temperature_w_per_m_k": {"100 K": 0.438, "150 K": 0.622, "200 K": 0.753, "250 K": 0.849, "300 K": 0.921, "400 K": 1.02, "500 K": 1.08, "600 K": 1.12}}, "dielectric_response": {"method": "Perturbation theory in r²SCAN+rVV10 by our DFT code, on a shifted 2×2×2 mesh, with the ions' part from the harmonic modes at Γ. One soft mode can dominate that part in a cell.", "known_error": "These weren't themselves checked against measurements. In 356 oxide cells both constants were a median 2% above those of a method in VASP, whose static constant erred by about 25% against measured oxides. That one was 1.6 to 1.8 times too high for five of nine films with much La or Zr, and only 0.4 to 0.6 of the four highest measured constants, those of Nb₂O₅, SrTa₂O₆, LaLuO₃ and a bismuth borate.", "electronic_dielectric_constant": 2.32, "static_dielectric_constant": 5.04, "mean_born_charges_e": {"B": 2.24, "Li": 1.05, "O": -1.62, "Si": 3.2}}, "run_times": ["r²SCAN+rVV10 relaxation, perturbation theory with a field and Allen–Feldman sums in our DFT code (102 atoms): 345 s on 16 vCPUs (AMD EPYC)."]}